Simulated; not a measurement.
{"formula": "KMnCl3·2H2O", "space_group": "P-1", "property": "relaxed structure and formation energy", "method": {"name": "r²SCAN+U (U = 1.7 eV on Mn)", "program": "dft", "known_error": "On oxides and halides with a U in our tests, it missed measured formation enthalpies by 0.03 eV per atom and volumes by 1% on average. Its competing phases and elements may have used one too. Put on one zero, their energies agreed within 0.13 meV per atom in nine of ten, but about one magnetic run in fifty ended in another state."}, "notes": ["The hull is built from a list of measured and predicted phases of these elements, in the same method. Most of those were relaxed by a learned potential and then loosely by DFT, which in a few left the potential's cell as it was.", "The energies of the metals with a U, and of O₂, F₂ and Cl₂, each have a shift that is fitted to measured formation enthalpies.", "The formation energy leaves out zero-point energy, which matters with so much hydrogen.", "A label such as O1 counts that element's sites, in the structure's order.", "The formation energy is relative to bcc K, Mn's fitted energy, O₂'s fitted energy, H₂ molecules and Cl₂'s fitted energy.", "Our list of phases has no other structure of this formula, so none was compared.", "In our tests on five chlorides and bromides, the gap in r²SCAN with a U was up to 1.5 eV too narrow.", "r²SCAN+U can choose the wrong magnetic order, or give one to a crystal that really has none."], "caution": "Some of these results are doubtful; see the notes after them.", "structure": {"cell": {"a": 6.412, "b": 6.916, "c": 9.269, "alpha": 69.12, "beta": 88.93, "gamma": 67.57}, "sites": [["K", "2i", 0.0824, 0.1414, 0.1967], ["Mn", "2i", 0.3792, 0.4673, 0.3248], ["O", "2i", 0.267, 0.2149, 0.4808], ["O", "2i", 0.4691, 0.7384, 0.166], ["H", "2i", 0.1056, 0.2653, 0.4927], ["H", "2i", 0.3452, 0.0938, 0.5805], ["H", "2i", 0.3753, 0.2775, 0.8131], ["H", "2i", 0.4537, 0.7529, 0.0573], ["Cl", "2i", 0.0027, 0.3442, 0.8341], ["Cl", "2i", 0.243, 0.7037, 0.4978], ["Cl", "2i", 0.4404, 0.7993, 0.812]], "relaxed_in": "r²SCAN+U (U = 1.7 eV on Mn)", "before_relaxation": {"source": "a measured one from the Crystallography Open Database", "space_group": "P-1", "cell": {"a": 6.49, "b": 6.91, "c": 9.212, "alpha": 69.39, "beta": 88.68, "gamma": 67.4}, "sites": [["K", "2i", 0.0571, 0.1498, 0.1959], ["Mn", "2i", 0.3738, 0.4713, 0.3254], ["O", "2i", 0.261, 0.2269, 0.4903], ["O", "2i", 0.471, 0.7352, 0.1673], ["H", "2i", 0.11, 0.2688, 0.5066], ["H", "2i", 0.3439, 0.101, 0.5797], ["H", "2i", 0.3835, 0.2684, 0.8099], ["H", "2i", 0.4629, 0.7474, 0.0618], ["Cl", "2i", 0.0026, 0.3331, 0.8314], ["Cl", "2i", 0.2481, 0.7137, 0.4983], ["Cl", "2i", 0.4622, 0.796, 0.8122]]}}, "values": {"formation_energy_eV_per_atom": -1.47, "energy_above_hull_meV_per_atom": 0, "band_gap_eV": 4.32, "gap_is_direct": true, "least_direct_gap_eV": 4.32, "density_g_per_cm3": 2.23, "volume_Å3_per_atom": 15.98, "magnetic_order": "ferromagnetic", "kind_of_order_is_decided_in_this_method": false, "net_moment_μB_per_formula_unit": 5.0, "dimensions_of_bonding": 3, "is_polar": false, "nearest_neighbours_Å": {"O–H": 0.98, "H–Cl": 2.17, "Mn–O": 2.19, "K–O": 3.04}, "neighbours": {"K": "2 O at 3.04 and 3.18 Å and 7 Cl (5 at 3.11 to 3.29 and 2 at 3.71 Å)", "Mn": "2 O at 2.19 and 2.20 Å (176° apart) and 4 Cl at 2.49 to 2.59 Å [MnO₂Cl₄ octahedron, angles 83 to 96°]", "O1 and O2": "2 H at 0.98 Å (104 to 105° apart), 1 Mn at 2.19 to 2.20 Å and 1 K at 3.04 to 3.18 Å", "H1 and H4": "1 O at 0.98 Å, facing 1 Cl at 2.17 to 2.18 Å (O–H···Cl 164 to 175°)", "H2 and H3": "1 O at 0.98 Å, facing 1 Cl at 2.26 to 2.27 Å (O–H···Cl 161 to 165°)", "Cl1": "1 H at 2.27 Å (bonded to another atom), 1 Mn at 2.49 Å and 3 K (1 at 3.11, 1 at 3.29 and 1 at 3.71 Å)", "Cl2": "1 H at 2.17 Å (bonded to another atom), 2 Mn at 2.56 and 2.59 Å (Mn–Cl–Mn 97°) and 2 K at 3.12 and 3.71 Å", "Cl3": "1 H at 2.18 Å (bonded to another atom), 1 Mn at 2.52 Å and 2 K at 3.22 and 3.23 Å"}, "shortest_distances_of_other_pairs_Å": {"Mn–Mn": 3.86, "K–Mn": 3.92}, "lowest_mixture_of_other_formulas": [{"formula": "MnCl2·4H2O", "space_group": "P2_1/c", "share_of_atoms": 0.682, "formation_energy_eV_per_atom": -1.216, "structure_is_from": "the Materials Project"}, {"formula": "K4MnCl6", "space_group": "R-3c", "share_of_atoms": 0.167, "formation_energy_eV_per_atom": -2.09, "structure_is_by_analogy": true}, {"formula": "KMnCl3", "space_group": "Pnma", "share_of_atoms": 0.151, "formation_energy_eV_per_atom": -1.909, "structure_is_from": "the Materials Project"}], "energy_above_that_mixture_meV_per_atom": -3}, "measured": ["Measured at an unlisted temperature: a = 6.490 Å, b = 6.910 Å, c = 9.212 Å, α = 69.39°, β = 88.68° and γ = 67.40° (Acta Chemica Scandinavica 26, 1358, 1972; COD 1527146). The relaxed volume is 0.6% smaller. In the measured cell, the relaxed fractional coordinates put every atom within 0.16 Å of its measured place. One K atom's 2 nearest O in the measured crystal lie at a mean of 3.25 Å, and in the relaxed one the same atoms lie at a mean of 3.11 Å. Either the calculation or the measurement may be at fault, since published coordinates are often much less sure than the cell.", "Measured: density 2.22 g/cm³ (X-ray density).", "Measured: density 2.2 g/cm³ (293 K, flotation).", "Measured: volume 16.09 Å³/atom (diffraction)."], "notes_on_the_results": {"notes": ["DFT reaches this structure both by itself and after a learned potential has taken the relaxation's first steps. No distortion of lower symmetry was looked for, except any that an order of spins or orbitals brings, so the crystal may be unstable against one.", "Another state ties with parallel spins, which are shown by convention.", "Through its 2 O and 4 Cl, Mn shares an edge with 1 Mn. That count leaves out K.", "The magnetic order is undecided, since the lowest states are too close to rank with confidence.", "The gap depends on the order: in r²SCAN+U and on the same k-points, another state, with opposed spins and no net moment, has a gap that is 0.22 eV wider.", "Occupations of the d shells' natural orbitals, out of 1 for each spin, with U = 1.7 eV on Mn: Mn, majority 1.00 × 3, 0.99 × 2 and minority 0.09, 0.08, 0.02 × 3.", "The band gap is direct, at Γ. Both edges of the gap belong to the majority spin. The valence bands are as high at the zone-boundary point k = (0, 0, 0.5), to within 0.01 eV. Here k is in the reciprocal axes of the conventional cell."]}, "run_times": {"relaxation_and_ground_state": ["The learned potential PET-OMat, first guess at the structure, which DFT may not use (22 atoms): 12 s on 4 vCPUs (AMD EPYC).", "r²SCAN+U single point, 24 runs (spin-polarised): from 9 s (22 atoms, 36 k-points, light settings) to 45 s (44 atoms, 72 k-points) on 16 vCPUs (AMD EPYC), summing to 5.9 min.", "r²SCAN+U relaxation, 2 runs (22 atoms, spin-polarised): 15 s (18 k-points, 5 steps) and 17 s (36 k-points, 6 steps) on 16 vCPUs (AMD EPYC).", "r²SCAN+U single point with band energies, 2 runs (22 atoms, 144 k-points, spin-polarised): 32 s (bands at 22 k-points) and 54 s (bands at 130 k-points) on 16 vCPUs (AMD EPYC).", "Together these used 2.1 vCPU-hours."]}}